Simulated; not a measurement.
{"material": "amorphous Sn₅₄Zr₂₉Zn₁₀Ga₇ oxide", "family": "amorphous oxide semiconductors", "design": {"base": "Sn", "second": "Zr", "second_percent": 29, "third": "Zn", "third_percent": 10, "fourth": "Ga", "fourth_percent": 7}, "nominal_atomic_percent": {"Ga": 2.44, "O": 65.1, "Sn": 18.85, "Zn": 3.49, "Zr": 10.12}, "method": "One cell of this glass, which learned potentials quenched from the melt and DFT then relaxed. One cell's values scatter about the glass's. Springs kept the hot anions from pairing. So fast a quench leaves more disorder than a real glass has, and the composition may really crystallise or unmix. VASP then calculated the cells in r²SCAN+rVV10 at one k-point, without spin. A cell counts as relaxed if no force is over 0.15 eV/Å. A learned potential proposes how the ions follow a strain or a field, and directions in which it slides are pinned. That can leave one cell's modulus a fifth too high. The moduli are Voigt's averages, an upper bound. Neighbours are counted within 1.32 times the cation's usual distance to its three nearest anions, and their means are over the cations. The mean bond length averages each kind of bond's median. The formation energy is from the elements' crystals and molecules, whose runs had their own cutoff and k-meshes, with no correction. The electrons' responses are plain r²SCAN's. ε∞ is from our DFT code, by perturbation theory on a 3×3×3 mesh, with the cells as VASP had relaxed them. The ions' part of κ is VASP's, with Born charges from a finite field at one k-point. The spectrum is VASP's, of independent electrons on a 3×3×3 mesh, with the empty bands raised by HSE06's shift. Tauc's line is fitted where α is 30,000 to 200,000 per cm, and no gap is given where it ends well below the cells' lowest transitions. The index is at 633 nm, from our DFT code's ε∞, with that spectrum's dispersion.", "check_against_measurements": {"summary": "Against measurements on dense films and bulk glasses of oxides and oxynitrides, this method's mean error, and its root-mean-square error in a change, were: density 1% low and 5% (45 cases); Young's modulus 18% low and 21% (29 cases); index 1% high and 3% (34 cases); dielectric constant κ 3% low and 37% (76 cases); Tauc gap 13% low and 23% (31 cases, and 1 with no value). Over amorphous materials of all sorts, they were 1% high and 2% for 50 bond lengths, and 1% high and 13% for 53 coordination numbers. No formation energy or thermal conductivity was compared. Those cases had ε∞ from VASP's finite field at one k-point, so the index and κ with our DFT code's ε∞ haven't been compared with measurements.", "properties": {"density": {"bar": "met", "least_change_taken_as_resolved": "12%"}, "Young's modulus": {"bar": "missed, with an error in a change of 21% (23% among films), against a bar of 11% and 64% for predicting no change", "least_change_taken_as_resolved": "26%"}, "refractive index": {"bar": "missed, with an error in a change of 4.1% among films, against a bar of 3.5% and 19% for predicting no change", "least_change_taken_as_resolved": "7%"}, "dielectric constant κ": {"bar": "missed, with an error in a change of 37% (45% among films), against a bar of 15% and 90% for predicting no change", "least_change_taken_as_resolved": "57%"}, "mean bond length": {"bar": "missed, with an error in a change of 2.7% among films, against a bar of 2% and 22% for predicting no change", "least_change_taken_as_resolved": "4%"}, "mean coordination number": {"bar": "missed, with an error in a change of 13% (15% among films), against a bar of 10% and 69% for predicting no change", "least_change_taken_as_resolved": "17%"}}}, "atoms_in_the_cell": {"Ga": 2, "O": 65, "Sn": 19, "Zn": 4, "Zr": 10}, "density_g_per_cm3": 6.167, "youngs_modulus_gpa": 145.19, "mean_coordination": 5.943, "mean_bond_length_angstrom": 2.081, "formation_energy_ev_per_atom": -2.313, "static_dielectric_constant": 16.338, "refractive_index": 2.129, "bulk_modulus_gpa": 136.71, "shear_modulus_gpa": 54.872, "electronic_dielectric_constant": 4.366, "hse06_gap_between_levels_at_gamma_ev": 3.067, "failures": [], "structure_from_the_learned_potential": {"cubic_cell_side_angstrom": 10.777, "positions_angstrom": {"Ga": [[0.529, 9.589, 2.514], [4.439, 9.154, 6.756]], "O": [[7.791, 9.663, 0.637], [4.219, 7.958, 8.346], [3.207, 4.431, 3.262], [10.761, 1.619, 4.475], [8.009, 7.731, 3.738], [9.602, 10.02, 3.003], [8.433, 2.509, 5.069], [4.241, 5.184, 8.983], [0.952, 10.596, 9.062], [6.256, 0.645, 9.886], [0.538, 4.078, 5.119], [7.595, 7.943, 8.595], [4.192, 6.192, 6.521], [9.581, 2.092, 2.118], [5.34, 1.295, 4.52], [0.525, 1.809, 7.011], [6.113, 8.311, 6.587], [0.943, 3.474, 2.215], [2.438, 8.875, 6.734], [5.708, 8.378, 0.147], [4.124, 9.159, 4.887], [9.863, 8.548, 9.592], [8.012, 3.977, 2.686], [6.004, 3.763, 5.007], [8.978, 7.556, 6.047], [0.463, 7.142, 7.128], [9.288, 7.03, 1.086], [10.528, 5.617, 3.154], [6.985, 0.966, 2.189], [5.463, 6.37, 3.994], [1.985, 6.351, 5.233], [2.932, 7.257, 2.923], [3.562, 2.082, 8.249], [6.844, 3.448, 10.41], [0.146, 0.128, 1.038], [6.547, 6.071, 9.76], [9.572, 5.229, 7.003], [3.702, 9.748, 10.618], [5.325, 3.544, 2.049], [2.744, 1.748, 3.567], [3.398, 3.403, 5.868], [5.23, 10.766, 7.147], [3.592, 3.665, 0.2], [5.128, 9.316, 2.523], [0.827, 3.2, 9.764], [10.58, 10.068, 6.215], [1.188, 8.643, 1.044], [8.469, 0.465, 7.915], [1.645, 4.805, 7.929], [1.913, 7.448, 9.471], [2.818, 0.756, 5.953], [8.781, 5.109, 4.719], [8.094, 10.477, 5.412], [4.386, 0.86, 1.808], [6.769, 6.437, 1.551], [9.93, 5.912, 9.457], [1.25, 5.686, 0.664], [9.153, 1.332, 10.414], [4.171, 6.245, 0.836], [6.873, 5.736, 6.712], [2.17, 1.507, 0.622], [2.075, 9.937, 3.447], [8.885, 3.127, 8.087], [0.259, 8.103, 4.151], [6.493, 2.649, 7.437]], "Sn": [[0.259, 7.202, 10.68], [2.874, 3.67, 9.108], [5.727, 6.662, 8.012], [4.984, 7.347, 2.295], [1.728, 2.399, 5.234], [7.484, 2.027, 9.202], [9.399, 7.288, 7.984], [3.455, 2.676, 1.945], [10.521, 4.23, 8.46], [8.748, 0.38, 1.515], [2.322, 8.255, 4.595], [4.3, 4.972, 4.913], [1.478, 10.681, 7.15], [5.425, 4.744, 0.094], [6.559, 2.606, 3.324], [4.031, 0.007, 3.625], [1.903, 10.357, 0.025], [9.503, 1.063, 6.105], [9.264, 9.034, 4.727]], "Zn": [[6.84, 7.159, 5.223], [3.769, 7.76, 10.309], [7.09, 9.988, 7.112], [9.679, 10.494, 9.308]], "Zr": [[9.903, 3.416, 3.646], [10.627, 6.064, 5.353], [7.793, 4.041, 6.376], [8.398, 6.031, 2.71], [2.425, 6.766, 7.626], [4.79, 1.884, 6.613], [5.647, 10.401, 0.658], [0.305, 2.267, 0.747], [7.598, 7.703, 10.705], [1.712, 5.577, 2.506]]}}, "structure_relaxed_by_dft": {"cubic_cell_side_angstrom": 10.746, "positions_angstrom": {"Ga": [[0.534, 9.525, 2.528], [4.421, 9.156, 6.773]], "O": [[7.761, 9.593, 0.606], [4.211, 8.013, 8.34], [3.197, 4.419, 3.221], [10.731, 1.623, 4.461], [7.954, 7.717, 3.677], [9.563, 9.979, 2.974], [8.361, 2.506, 5.0], [3.836, 5.491, 8.813], [0.965, 10.556, 9.048], [6.223, 0.657, 9.881], [0.523, 4.062, 5.113], [7.53, 7.779, 8.615], [4.214, 6.3, 6.404], [9.571, 2.053, 2.095], [5.35, 1.293, 4.555], [0.486, 1.809, 7.013], [6.127, 8.348, 6.577], [0.979, 3.457, 2.175], [2.397, 8.854, 6.713], [5.675, 8.262, 0.338], [4.116, 9.152, 4.906], [9.784, 8.491, 9.536], [8.015, 3.936, 2.683], [5.984, 3.78, 5.012], [8.908, 7.556, 6.017], [0.436, 7.11, 7.087], [9.257, 6.987, 1.063], [10.535, 5.603, 3.103], [6.982, 0.942, 2.19], [5.482, 6.358, 3.918], [1.995, 6.318, 5.192], [2.939, 7.281, 2.918], [3.574, 2.207, 8.259], [7.001, 3.445, 10.464], [0.189, 0.107, 1.036], [6.355, 5.988, 9.749], [9.497, 5.219, 6.968], [3.71, 9.621, 10.661], [5.351, 3.487, 2.145], [2.764, 1.758, 3.57], [3.394, 3.442, 5.833], [5.182, 0.044, 7.158], [3.782, 3.631, 0.154], [5.173, 9.336, 2.596], [0.842, 3.226, 9.749], [10.525, 10.048, 6.177], [1.163, 8.56, 1.056], [8.429, 0.454, 7.869], [1.575, 4.751, 7.811], [1.858, 7.506, 9.413], [2.797, 0.793, 5.979], [8.773, 5.122, 4.678], [8.053, 10.495, 5.325], [4.385, 0.857, 1.812], [6.761, 6.211, 1.501], [9.893, 5.846, 9.415], [1.299, 5.64, 0.577], [9.149, 1.288, 10.362], [4.136, 6.137, 0.928], [6.826, 5.734, 6.694], [2.206, 1.501, 0.581], [2.083, 9.924, 3.448], [8.858, 3.086, 8.016], [0.256, 8.086, 4.139], [6.466, 2.69, 7.464]], "Sn": [[0.246, 7.156, 10.616], [2.845, 3.775, 9.131], [5.674, 6.674, 7.985], [4.968, 7.386, 2.261], [1.729, 2.416, 5.227], [7.479, 2.017, 9.196], [9.344, 7.218, 7.937], [3.451, 2.66, 1.914], [10.487, 4.176, 8.387], [8.729, 0.347, 1.484], [2.324, 8.244, 4.606], [4.293, 4.995, 4.861], [1.444, 10.644, 7.13], [5.626, 4.689, 0.414], [6.615, 2.541, 3.406], [4.036, 0.024, 3.648], [1.922, 10.278, 0.038], [9.461, 1.08, 6.075], [9.209, 9.013, 4.694]], "Zn": [[6.78, 7.187, 5.195], [3.703, 7.571, 10.283], [7.033, 10.057, 7.008], [9.646, 10.423, 9.252]], "Zr": [[9.913, 3.402, 3.59], [10.617, 6.049, 5.336], [7.748, 4.052, 6.35], [8.41, 5.992, 2.722], [2.44, 6.718, 7.602], [4.755, 1.942, 6.634], [5.625, 10.36, 0.681], [0.322, 2.234, 0.717], [7.567, 7.611, 10.678], [1.76, 5.597, 2.433]]}}, "run_times": ["r²SCAN response to a field in our DFT code, 4 runs (98 to 100 atoms): 26 to 35 s each on one H100."]}